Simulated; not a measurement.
{"formula": "NiPt2Cu", "space_group": "P4/mmm", "property": "electric field gradients and quadrupole couplings", "method": {"name": "r²SCAN", "program": "our DFT code", "known_error": "These runs use our DFT code's usual PAW data, as the ground state did."}, "notes": ["The gradients are for atoms at rest. Vzz is the tensor's principal value of largest size. A coupling is the size of eQVzz/h, for the isotope's tabulated quadrupole moment Q (Stone, IAEA, INDC(NDS)-0833, 2021).", "Spin–orbit coupling is left out, which can move the gradients at and beside Pt. In our tests it moved some heavy elements' by next to nothing, and Bi's in Bi₂Se₃ by over half.", "We haven't compared a gradient at Pt with measurement, so the known error doesn't cover it.", "The gradients are those of the magnetic state, whose order, uneven filling of the orbitals or slight distortion can give a site a gradient or an asymmetry that the structure's symmetry forbids. Where it makes a site's atoms differ, the largest is given. An NQR line leaves out the hyperfine field of that order, which would split it.", "The remaining notes are on the crystal's structure and ground state.", "r²SCAN can give a metal moments that are too large, or that the real one lacks, and can choose the wrong order."], "caution": "Some of these results are doubtful; see the notes after them.", "values": {"sites": {"Ni": {"Vzz_1e21_V_per_m2": 2.54, "asymmetry": 0.0, "isotope": "61Ni", "quadrupole_coupling_size_MHz": 9.97, "highest_NQR_line_MHz": 4.98}, "Pt": {"Vzz_1e21_V_per_m2": 5.18, "asymmetry": 0.31, "Vzz_axis": "along c"}, "Cu": {"Vzz_1e21_V_per_m2": -0.6, "asymmetry": 0.0, "isotope": "63Cu", "quadrupole_coupling_size_MHz": 3.18, "highest_NQR_line_MHz": 1.59}}}, "structure": {"cell": {"a": 3.862, "c": 3.566}, "sites": [["Ni", "1a", 0, 0, 0], ["Pt", "2e", 0, 0.5, 0.5], ["Cu", "1c", 0.5, 0.5, 0]], "relaxed_in": "r²SCAN", "starting_structure": "a calculated one from the Alexandria database"}, "ground_state": {"method": "r²SCAN", "program": "our DFT code", "energy_above_hull_meV_per_atom": 24, "magnetic_order": "ferromagnetic"}, "notes_on_the_results": {"notes": ["By Löwdin's projections in our DFT code, Pt's d orbitals hold 9.10 electrons, and dxy + dx²−y² − (dxz + dyz)/2 − dz² is −0.12, with z along the axis of Vzz. These counts move charge from anions to cations, so they compare only between sites with like neighbours, and to about 0.03 electron. A positive imbalance makes Vzz more positive, but uneven p orbitals, which aren't counted, often outweigh it.", "The gradient at Pt is what is left of large parts that cancel.", "The gradient at Ni is less sure than the known error says. In our repeats of gradients over 0.3 × 10²¹ V/m² that passed our other checks, our DFT code's and VASP's sizes differed by over a quarter at 17 of 48 sites of Ni, against 4% of the sites of most other elements.", "At Ni and Cu, a coarser mesh of k-points may change the gradient by up to a quarter, or by 0.04 × 10²¹ V/m² where it is small."]}, "run_times": {"this_property": ["Our DFT code, r²SCAN single point with electric field gradients (4 atoms, 18,522 k-points, spin-polarised): 71 s on 16 vCPUs (Intel Xeon).", "Our DFT code, r²SCAN single point with electric field gradients on a coarser k-mesh as a check (4 atoms, 7,200 k-points, spin-polarised): 83 s on 4 vCPUs (Intel Xeon).", "Our DFT code, r²SCAN single point (4 atoms, 3,888 k-points, spin-polarised): 1.8 min on 4 vCPUs (AMD EPYC).", "Together these used 32 vCPU-minutes."]}}